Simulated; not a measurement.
{"formula": "BaAgAuSn2", "space_group": "I-4m2", "property": "relaxed structure and formation energy", "method": {"name": "r²SCAN", "program": "dft", "known_error": "On alloys and other crystals with few anions or none in our tests, it missed measured formation enthalpies by 0.05 eV per atom and volumes by 1.5% on average. Its competing phases and elements may have used any of our builds. Put on one zero, their energies agreed within 0.13 meV per atom in nine of ten, but about one magnetic run in fifty ended in another state."}, "notes": ["A learned potential took the relaxation's first steps, and DFT finished it. No distortion of lower symmetry was looked for, except any that an order of spins or orbitals brings, so the crystal may be unstable against one.", "The values with spin–orbit coupling rest on a further run, with no atom moved. All the others leave it out.", "The hull is built from a list of measured and predicted phases of these elements, in the same method. Most of those were relaxed by a learned potential and then loosely by DFT, which in a few left the potential's cell as it was.", "In our tests the cohesive energies of 22 transition metals missed by 0.4 eV per atom on average, and a compound carries its elements' errors in proportion.", "The states at the Fermi level are averaged over about 0.1 eV.", "The formation energy is relative to bcc Ba, fcc Ag, fcc Au and grey Sn.", "Our list of phases has no other structure of this formula, so none was compared.", "r²SCAN puts grey tin, the reference for Sn, about 0.1 eV per atom too far below white tin, the metal (against the real difference in Mehl et al., arXiv:2010.07168). So a metal's formation energy can be about 0.1 eV too high for each Sn atom, as our fit to measured intermetallics also finds, with a wide scatter. That changes its energy above the hull only where elemental Sn is a competing phase."], "structure": {"cell": {"a": 4.858, "c": 11.362}, "sites": [["Ba", "2a", 0, 0, 0], ["Ag", "2c", 0, 0.5, 0.25], ["Au", "2d", 0, 0.5, 0.75], ["Sn", "4e", 0, 0, 0.3718]], "relaxed_in": "r²SCAN", "before_relaxation": {"source": "a calculated one from the Alexandria database", "space_group": "I-4m2", "cell": {"a": 4.923, "c": 11.35}, "sites": [["Ba", "2a", 0, 0, 0], ["Ag", "2c", 0, 0.5, 0.25], ["Au", "2d", 0, 0.5, 0.75], ["Sn", "4e", 0, 0, 0.3713]]}}, "values": {"formation_energy_eV_per_atom": -0.524, "energy_above_hull_meV_per_atom": 16, "cohesive_energy_eV_per_atom": 3.49, "band_gap_eV": 0.0, "states_at_fermi_level_per_eV_per_atom": 0.35, "unenhanced_sommerfeld_coefficient_mJ_per_K2_per_mol_of_atoms": 0.82, "density_g_per_cm3": 8.42, "volume_Å3_per_atom": 26.82, "magnetic_order": "none", "formation_energy_with_spin_orbit_eV_per_atom": -0.527, "band_gap_with_spin_orbit_eV": 0.0, "states_at_fermi_level_with_spin_orbit_per_eV_per_atom": 0.35, "dimensions_of_bonding": 3, "is_polar": false, "nearest_neighbours_Å": {"Ag–Sn": 2.8, "Au–Sn": 2.8, "Ba–Sn": 3.73}, "neighbours": {"Ba": "8 Sn at 3.73 Å, 4 Ag at 3.74 Å and 4 Au at 3.74 Å [2 more Sn at 4.22 Å]", "Ag": "4 Sn at 2.80 Å, 4 Au at 3.44 Å and 4 Ba at 3.74 Å", "Au": "4 Sn at 2.80 Å, 4 Ag at 3.44 Å and 4 Ba at 3.74 Å", "Sn": "2 Ag at 2.80 Å, 2 Au at 2.80 Å, 1 Sn at 2.91 Å and 4 Ba at 3.73 Å [1 more Ba at 4.22 Å]"}, "lowest_mixture_of_other_formulas": [{"formula": "BaAuSn2", "space_group": "Cmcm", "share_of_atoms": 0.8, "formation_energy_eV_per_atom": -0.675, "structure_is_by_analogy": true}, {"formula": "Ag", "share_of_atoms": 0.2}], "energy_above_that_mixture_meV_per_atom": 16}, "notes_on_the_results": {"notes": ["No lower state came from starting with parallel spins."]}, "run_times": {"relaxation_and_ground_state": ["The learned potential PET-MAD, first guess at the structure, which DFT may not use (5 atoms): 14 s on 4 vCPUs (Intel Xeon).", "r²SCAN single point, 5 runs (5 atoms): from 7 s (243 k-points, light settings) to 14 s (600 k-points) on 4 vCPUs (AMD EPYC), summing to 50 s.", "r²SCAN relaxation (5 atoms, 288 k-points, 4 steps): 16 s on 4 vCPUs (AMD EPYC).", "r²SCAN single point with band energies (5 atoms, 400 k-points, bands at 153 k-points): 35 s on 4 vCPUs (AMD EPYC).", "r²SCAN single point with density of states (5 atoms, 147 k-points, 1,176-point k-mesh for the density of states): 18 s on 4 vCPUs (AMD EPYC).", "r²SCAN+SOC single point with density of states (5 atoms, 147 k-points, 1,176-point k-mesh for the density of states): 18 s on 16 vCPUs (AMD EPYC).", "Together these used 14 vCPU-minutes."]}}